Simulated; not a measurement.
{"formula": "Hg2Mo2O7", "space_group": "P2/c", "property": "orbital make-up of the electronic states", "method": {"name": "r²SCAN, with Löwdin's projections of the states", "program": "our DFT code", "known_error": "In our tests on 61 crystals, our DFT code and VASP agreed within 0.05 eV on a centre and 1 point on a share nine times in ten, but another choice of orbitals often changes a share by 10 to 60% of itself, and typically moves a centre by 0.1 eV, or by 0.3 for an early metal's d and 0.7 for a metal's p."}, "notes": ["Our DFT code projects the states on free atoms' orbitals, made orthogonal by Löwdin's method, and our own script averages over energy, so counts and shares are approximate.", "A shell's centre is the mean energy of the middle 80% of its filled states, over all its element's atoms, and its marks are the means around their 10% and 90% points. Its count includes its share of the bonds, so a formally empty shell has one too.", "What a shell has below the lowest energy that is counted, as in the 2s bands of N, O and F, is left out, so its count can be short.", "Energies are from the valence-band top, and states are counted down to −12 eV, or −17 for Hg 5d. A shell may have gaps between its marks, so its centre is a mean and needn't be a level. Weight in a distant band can pull a mark far out, and the centre too.", "The shares of the highest filled and the lowest empty state are means over any states that are degenerate with them. Those within 0.3 eV can differ, since a flatter band nearby can outweigh that state.", "These states are calculated without spin–orbit coupling, which would split Hg 5d.", "The remaining notes are on the crystal's structure and ground state.", "The gap in r²SCAN is typically 20 to 30% too narrow, by our tests."], "caution": "Some of these results are doubtful; see the notes after them.", "values": {"filled_shells": {"Hg 5d": {"electrons_per_atom": 9.9, "centre_eV": -5.09, "lower_mark_eV": -6.4, "upper_mark_eV": -3.6}, "Mo 4d": {"electrons_per_atom": 3.4, "centre_eV": -4.37, "lower_mark_eV": -6.0, "upper_mark_eV": -2.6}, "O 2p": {"electrons_per_atom": 4.8, "centre_eV": -2.73, "lower_mark_eV": -5.5, "upper_mark_eV": -0.9}}, "shares_within_0.3_eV_of_the_valence_band_top_percent": {"O 2p": 56, "Mo 4d": 1, "Hg 5d": 1, "the rest": 41}, "shares_within_0.3_eV_of_the_conduction_band_bottom_percent": {"Mo 4d": 52, "O 2p": 26, "Hg 5d": 1, "the rest": 21}, "shares_of_the_highest_filled_state_percent": {"O 2p": 57, "Mo 4d": 1, "the rest": 42}, "shares_of_the_lowest_empty_state_percent": {"Mo 4d": 56, "O 2p": 28, "Hg 5d": 1, "the rest": 15}}, "structure": {"cell": {"a": 6.028, "b": 3.982, "c": 14.442, "beta": 104.71}, "sites": [["Hg", "4g", 0.1447, 0.1638, 0.0635], ["Mo", "4g", 0.3109, 0.4717, 0.8158], ["O", "2e", 0, 0.4501, 0.25], ["O", "4g", 0.294, 0.467, 0.4312], ["O", "4g", 0.3099, 0.0363, 0.8042], ["O", "4g", 0.3656, 0.4604, 0.1688]], "relaxed_in": "r²SCAN", "starting_structure": "a calculated one from the Materials Project"}, "ground_state": {"method": "r²SCAN", "program": "our DFT code", "energy_above_hull_meV_per_atom": 0, "magnetic_order": "none"}, "notes_on_the_results": {"notes": ["The rest of the states lies in shells that aren't named, such as most elements' outer s, or in no orbital, as between the atoms. At the valence-band top it is so large that the named shells are a poor description. Most metals' empty p shells aren't projected on, so their neighbours' counts and shares take in part of that weight."]}, "run_times": {"this_property": ["Our DFT code, r²SCAN single point with density of states (22 atoms, 105 k-points, 560-point k-mesh for the density of states): 51 s on 16 vCPUs (AMD EPYC)."]}}